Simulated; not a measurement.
{"formula": "CsSnICl2", "space_group": "P2_1/m", "property": "Bader charges", "method": {"name": "r²SCAN+rVV10, with Bader's analysis of the density", "program": "our DFT code", "known_error": "In our tests on over 100 crystals, our DFT code's and VASP's mean charges of an element differed by 0.01 e in the median, and by about 0.3 e at most, in perchlorates, where our DFT code's match a calculation with all the electrons."}, "notes": ["A Bader charge is not an oxidation state: in a salt it's usually smaller, and in an alloy it also counts how the atoms share the space.", "Our own script averages the atoms' charges, and gives any maximum of the density on a bond between two like atoms of a non-metal or metalloid to those atoms.", "The values leave out spin–orbit coupling.", "The remaining notes are on the crystal's structure and ground state.", "The gap of a halide in r²SCAN+rVV10 is typically 25 to 35% too narrow, by our tests.", "With spin–orbit coupling a gap in r²SCAN+rVV10 is usually too narrow, so it needn't be nearer the real one than the gap without."], "structure": {"cell": {"a": 6.354, "b": 7.214, "c": 8.432, "beta": 104.17}, "sites": [["Cs", "2e", 0.1996, 0.25, 0.3267], ["Sn", "2e", 0.3784, 0.25, 0.8938], ["I", "2e", 0.8373, 0.25, 0.8715], ["Cl", "4f", 0.2963, -0.0036, 0.6868]], "relaxed_in": "r²SCAN+rVV10", "starting_structure": "a calculated one, made by putting other elements into a structure from the Materials Project or the Crystallography Open Database and relaxing it with the learned potential PET-OMat"}, "values": {"mean_charges_e": {"Cs": 0.86, "Sn": 1.12, "I": -0.59, "Cl": -0.7}, "mean_basin_volumes_Å3": {"Cs": 38.0, "Sn": 27.4, "I": 50.3, "Cl": 34.5}}, "ground_state": {"method": "r²SCAN+rVV10", "program": "our DFT code", "energy_above_hull_meV_per_atom": 13, "magnetic_order": "none"}, "run_times": {"this_property": ["Our DFT code, r²SCAN+rVV10 single point with Bader charges (10 atoms, 120 k-points): 11 s on 16 vCPUs (Intel Xeon)."]}}